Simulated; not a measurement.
{"formula": "HfZr3Pd12", "space_group": "P4/mmm", "property": "optical response and colour of a metal", "method": {"name": "r²SCAN", "program": "dft", "known_error": "In our tests on 21 metals, its reflectance near 633 nm missed the measured one by 4 percentage points in the median, but by 19 to 28 in copper, TiN and AuAl₂, and in an earlier test by 38 in VN."}, "notes": ["The spectrum is that of independent particles, without local fields or spin–orbit coupling. The free electrons' damping isn't calculated, but taken as 0.1 eV. The transitions between bands are smeared by 0.1 eV, and their lifetimes, which would smooth peaks and dips, are left out.", "A reflectance is a flat surface's at normal incidence, and the colour is that of its mirror reflection in daylight. They and ε are means over polarisations. The film is free-standing and has that mean ε, and the sunlight is AM1.5G. The sphere is far smaller than the wavelength, and a value for a range is a mean over photon energy.", "The lowest plasmon is taken as the first energy at which ε₁ rises through zero with an ε₂ under 2, or under 5 if that zero is sharp. The strongest peak of energy loss can lie far higher. Over 8 eV ε₁ often grazes zero, so the plasmon can be many eV wide, and another zero could have counted. Its energy hasn't been tested against measurement."], "structure": {"cell": {"a": 3.992, "c": 15.993}, "sites": [["Hf", "1a", 0, 0, 0], ["Zr", "1b", 0, 0, 0.5], ["Zr", "2g", 0, 0, 0.2496], ["Pd", "1c", 0.5, 0.5, 0], ["Pd", "1d", 0.5, 0.5, 0.5], ["Pd", "2h", 0.5, 0.5, 0.2492], ["Pd", "4i", 0, 0.5, 0.124], ["Pd", "4i", 0, 0.5, 0.3747]], "relaxed_in": "r²SCAN", "starting_structure": "a calculated one from the Alexandria database"}, "values": {"unscreened_plasma_energy_of_free_electrons_eV": 2.47, "least_unscreened_plasma_energy_over_polarisations_eV": 2.29, "polarisation_of_plasmon_and_onset": "across c", "lowest_plasmon_eV": 9.52, "interband_onset_eV": null, "reflectance_percent": {"450 nm": 68, "550 nm": 63, "633 nm": 58, "650 nm": 58}, "permittivity_at_633_nm": {"ε1": 33, "ε2": 34}, "interband_ε2": {"0.5 eV": 5.4, "0.75 eV": 7.4, "1 eV": 13, "1.25 eV": 15, "1.5 eV": 20, "2 eV": 36, "3 eV": 20, "5 eV": 8.1}, "colour_CIELAB": {"L*": 83, "a*": -1, "b*": -4, "C*": 5}, "sunlight_absorbed_by_an_opaque_piece_percent": 44, "daylight_through_a_10_nm_film_percent": 8, "width_of_hyperbolic_range_eV": 0.0, "absorption_of_a_small_sphere_in_water_um2_per_um3": {"400 to 700 nm": 6.7, "700 to 1350 nm": 1.7}, "mean_interband_ε2_from_800_to_2500_nm": 12}, "ground_state": {"method": "r²SCAN", "program": "dft", "energy_above_hull_meV_per_atom": 25, "magnetic_order": "none"}, "notes_on_the_results": {"notes": ["The free electrons' plasma energy is 2.47 eV (2.6 across c and 2.3 along c). The plasmon is given for light polarised across c, where the crystal conducts best. That polarisation's ε₁ first rises through zero at 0.44 eV, but with an ε₂ of 12 that is too damped to count as a plasmon. The lowest zero that is sharp, or has little loss, is the plasmon at 9.52 eV.", "Up to 8 eV, the mean ε₂ of the transitions between bands has local peaks of 48 at 2.4 eV and 20 at 3.8 eV. For light polarised across c, the ε₂ of the transitions between bands is already over 1 at 0.3 eV, the lowest energy that is looked at, so no onset is given. A clear window, in which it stays under 1 just above the plasmon, is looked for only where the plasmon lies under 5 eV.", "Between 0.5 and 5 eV, a small sphere of it in water absorbs with its most prominent peak at 3.26 eV, where its cross-section for each volume is 24 μm² per μm³ and ε is −2.8 + 14i for the polarisation that absorbs most. By 5 eV that cross-section has risen further, to 60. The sphere's plasmon needs ε₁ near −3.5 and a small ε₂."]}, "run_times": {"this_property": ["r²SCAN single point with independent-particle optics (16 atoms, 256 k-points, 128-point k-mesh for the optics, 298 bands, k·p interpolation between the k-points): 7.8 min on 4 vCPUs (Intel Xeon)."]}}